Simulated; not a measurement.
{"formula": "Re3B", "space_group": "Cmcm", "property": "relaxed structure and ground state", "method": {"name": "PBE0", "program": "dft", "in_general": "The crystal is relaxed with density functional theory in a plane-wave PAW code, using PBE0, a hybrid functional with a quarter of exact exchange, with spin. DFT starts from a learned potential's guess (PET-MAD or PET-OMat) where that lies near the starting structure, and from the starting structure too where the guess goes far. A few collinear magnetic orders are tried wherever a moment survives, and the relaxation keeps the starting symmetry unless such an order lowers it. All this is at 0 K, for perfectly ordered crystals, without zero-point energy, spin–orbit coupling, a Hubbard U or long-range dispersion forces. Here r²SCAN relaxes each crystal first and searches its magnetic orders. PBE0 then relaxes it again on a coarser k-mesh, and its energy is corrected to the usual mesh by the change that r²SCAN shows between the two. In HSE06, where we tested it, that leaves an error of about 2 meV per atom in an insulator, and up to 20 in a metal. Where both functionals give a crystal no moments and a gap of over 0.15 eV, and r²SCAN shows that the coarser mesh displaces its structure, that is corrected in the same way.", "caveats": ["This is the usual orthorhombic Re₃B. A monoclinic form has been made under high pressure, of which we have no coordinates."]}, "notes": ["PBE0 began from r²SCAN's result, and ran on a coarser k-mesh. Its energy is corrected to the usual mesh by the change that r²SCAN shows between the two, which in a metal leaves it uncertain by 5 to 20 meV per atom."], "values": {"volume_Å3_per_atom": 12.19, "density_g_per_cm3": 19.4, "formation_energy_eV_per_atom": -0.269, "band_gap_eV": 0.0, "magnetic_order": "none"}, "structure": {"cell": {"a": 2.885, "b": 9.286, "c": 7.277}, "sites": [["Re", "4c", 0, 0.0761, 0.25], ["Re", "8f", 0, 0.3675, 0.065], ["B", "4c", 0, 0.7561, 0.25]], "relaxed_in": "PBE0", "starting_structure": "a measured one from the Crystallography Open Database", "before_relaxation": {"space_group": "Cmcm", "cell": {"a": 2.89, "b": 9.313, "c": 7.258}, "sites": [["Re", "4c", 0, 0.0738, 0.25], ["Re", "8f", 0, 0.3655, 0.062], ["B", "4c", 0, 0.756, 0.25]]}}, "measured": ["Measured at an unlisted temperature: a = 2.890 Å, b = 9.313 Å and c = 7.258 Å (Acta Chemica Scandinavica, 1960; COD 1511311). The relaxed volume is 0.2% smaller. In the measured cell, the relaxed fractional coordinates put every atom within 0.03 Å of its measured place."], "notes_on_the_results": {"notes": ["Relaxed Re₃B: space group Cmcm, 8 atoms in the primitive cell, 12.19 Å³ per atom, 19.40 g/cm³", "Neighbours: Re1 has 2 B at 2.21 Å (82° apart) and 12 Re (8 at 2.76, 2 at 2.89 and 2 at 3.02 Å) [1 more B at 2.97 Å]. Re2 has 3 B (2 at 2.23 and 1 at 2.56 Å, the nearest two 81° apart) and 11 Re at 2.64 to 3.02 Å. B has 8 Re (2 at 2.21, 4 at 2.23 and 2 at 2.56 Å).", "Formation energy: −0.269 eV per atom, from hcp Re (space group P6_3/mmc) and α-rhombohedral B (space group R-3m).", "Magnetism: no moments. No lower state with moments came from a search in r²SCAN, or from a start with high spins in PBE0.", "r²SCAN had relaxed the crystal to 12.31 Å³ per atom.", "Band gap (PBE0): none, so it is a metal."]}, "run_times": {"this_calculation": ["r²SCAN single point, 7 runs (8 atoms): from 9 s (324 k-points, light settings) to 34 s (960 k-points) on 4 vCPUs (Intel Xeon), summing to 1.8 min.", "r²SCAN relaxation, 2 runs (8 atoms): 5 s (432 k-points, 6 steps) and 6 s (864 k-points, 4 steps) on 16 vCPUs (AMD EPYC).", "PBE0 single point, 3 runs (8 atoms, 108 k-points): from 29 s to 3.7 min (spin-polarised) on 16 vCPUs, summing to 6.9 min.", "PBE0 relaxation (8 atoms, 108 k-points, 6 steps): 7.3 min on 16 vCPUs (AMD EPYC).", "Together these used 4.0 vCPU-hours."]}}